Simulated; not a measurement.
{"material": "amorphous Y₀.₆Ga₀.₄O₁.₅ on Si", "family": "amorphous insulators on silicon, germanium and other cubic channels", "design": {"channel": "Si", "host": "Y", "guest": "Ga", "share": 0.4, "nitrogen": 0}, "what": "one cell of amorphous Y₀.₆Ga₀.₄O₁.₅", "formula": "Ga17Y25O63", "method": "Quenched from the melt with the learned potential PET-MAD, which also gave the vibrations, and relaxed with its cell in r²SCAN (our DFT code). The gap with vibrations is from one snapshot, so its difference from the gap at rest is noisy. A gap is at Γ. It passes over one filled level for every 20 anions, and up to as many empty ones that are spread over fewer than ten atoms. The optical permittivity is from r²SCAN in VASP.", "check_against_measurements": {"summary": "This method failed its check, against internal photoemission from one group on 12 channels and photoemission from seven groups on silicon. Between channels, a change in the insulator's conduction edge over the channel's valence edge was 0.68 eV off (root mean square), where 0.5 was allowed and predicting no change gives 0.70. A change of insulator was 0.69 eV off for electrons, against 0.64, and 0.87 for holes, against 0.92. Without silica, both were about twice as far off as predicting no change. Against internal photoemission, the conduction edges of insulators other than silica lay 0.5 eV too low on silicon, on average, and 0.5 eV too high on germanium. Barriers for holes were 0.7 eV too high on average, and Al₂O₃'s and HfO₂'s on silicon 0.9 to 2.3 eV too high. Nine of the alloy channels weren't compared, SiGe among them. The channel's gap, which the barrier for electrons subtracts, is unchecked, as are the density, the permittivity and the bonds.", "properties": {}}, "caveats": ["By our own rule, a cell is partly crystallised if its cations' strongest Bragg peak is over half a perfect crystal's. Glassy ones have 0.15 to 0.4 of it, and some lie between.", "The hybrid's gaps of these glasses can miss those of real films by about 2 eV either way. Silica's is 9.9 eV against a measured 8.9 (Afanas'ev and Stesmans, 2000)."], "quench_ps": 13.8, "partly_crystallised": false, "density_g_cm3": 4.958, "optical_permittivity_zz": 3.634, "gap_ev": {"r2scan": 3.708, "hse06": 4.777, "dielectric_dependent_pbe0": 5.754, "dielectric_dependent_pbe0_with_vibrations": 5.542}, "cations": {"Ga": {"anions_around": 4.235, "median_bond_angstrom": 1.862}, "Y": {"anions_around": 6.48, "median_bond_angstrom": 2.31}}, "largest_force_left_ev_angstrom": 0.048, "structure_from_learned_potential": {"lattice_angstrom": [[11.411, 0.0, 0.0], [0.0, 11.411, 0.0], [0.0, 0.0, 11.411]], "sites_fractional": [["Y", 0.8348, 0.6561, 0.4992], ["O", 0.2461, 0.0488, 0.7794], ["Y", 0.2083, 0.7917, 0.1765], ["Y", 0.3412, 0.6564, 0.6691], ["Ga", 0.6964, 0.8598, 0.4265], ["Y", 0.3818, 0.2838, 0.3787], ["O", 0.7517, 0.3843, 0.1121], ["Y", 0.1431, 0.4092, 0.2148], ["Y", 0.1268, 0.8264, 0.5386], ["O", 0.5997, 0.1185, 0.9544], ["Y", 0.0032, 0.42, 0.9548], ["O", 0.5714, 0.7032, 0.0128], ["O", 0.3131, 0.2033, 0.0109], ["O", 0.9773, 0.5146, 0.1219], ["O", 0.686, 0.8584, 0.8742], ["O", 0.9614, 0.115, 0.7236], ["O", 0.2301, 0.1987, 0.2735], ["Ga", 0.9327, 0.2654, 0.7591], ["O", 0.7117, 0.5663, 0.8625], ["O", 0.3149, 0.2747, 0.5614], ["Y", 0.614, 0.7425, 0.1984], ["Y", 0.1409, 0.1556, 0.901], ["O", 0.9474, 0.0284, 0.2249], ["Ga", 0.8776, 0.4234, 0.2029], ["Ga", 0.9976, 0.0551, 0.5779], ["O", 0.3342, 0.8675, 0.5883], ["Y", 0.5684, 0.0532, 0.2739], ["O", 0.731, 0.1627, 0.2094], ["O", 0.638, 0.9234, 0.1399], ["O", 0.5172, 0.3432, 0.9915], ["O", 0.8273, 0.4921, 0.3406], ["O", 0.891, 0.7582, 0.8434], ["Y", 0.3302, 0.0693, 0.61], ["O", 0.1549, 0.7537, 0.7307], ["Ga", 0.2818, 0.1122, 0.1425], ["O", 0.7164, 0.52, 0.5596], ["Y", 0.385, 0.7872, 0.4165], ["Y", 0.6184, 0.5041, 0.0233], ["Ga", 0.4835, 0.2012, 0.0647], ["O", 0.7306, 0.0151, 0.4075], ["O", 0.8317, 0.3293, 0.8673], ["O", 0.0223, 0.8159, 0.1183], ["Ga", 0.4224, 0.7105, 0.9626], ["Ga", 0.9936, 0.9701, 0.0728], ["O", 0.145, 0.613, 0.2445], ["Ga", 0.8368, 0.1072, 0.3192], ["O", 0.1741, 0.395, 0.0307], ["O", 0.4771, 0.6608, 0.5304], ["Ga", 0.3881, 0.3636, 0.6713], ["O", 0.9898, 0.219, 0.0044], ["O", 0.5216, 0.4054, 0.4302], ["O", 0.3938, 0.7081, 0.235], ["O", 0.9099, 0.3674, 0.6377], ["Y", 0.6495, 0.3598, 0.2941], ["Y", 0.872, 0.9464, 0.7915], ["O", 0.1499, 0.0337, 0.5241], ["O", 0.4026, 0.2603, 0.7954], ["O", 0.5122, 0.4678, 0.6799], ["Y", 0.0958, 0.4591, 0.6592], ["Y", 0.5869, 0.8703, 0.7064], ["Y", 0.8057, 0.2054, 0.0301], ["O", 0.2142, 0.8769, 0.3521], ["O", 0.0514, 0.5452, 0.8292], ["O", 0.4812, 0.1158, 0.4491], ["Y", 0.1123, 0.0525, 0.3265], ["Ga", 0.6754, 0.968, 0.9959], ["O", 0.0882, 0.3109, 0.7946], ["O", 0.298, 0.7988, 0.0086], ["O", 0.5084, 0.2474, 0.2255], ["O", 0.7686, 0.7504, 0.3295], ["O", 0.6443, 0.2514, 0.7118], ["Y", 0.9131, 0.3408, 0.4462], ["O", 0.727, 0.0013, 0.6795], ["Ga", 0.0076, 0.6836, 0.7659], ["Ga", 0.1184, 0.6014, 0.4037], ["O", 0.9549, 0.1352, 0.4413], ["Ga", 0.5579, 0.5233, 0.531], ["O", 0.002, 0.7169, 0.4033], ["Ga", 0.5393, 0.1715, 0.8046], ["O", 0.5489, 0.8657, 0.3563], ["O", 0.1662, 0.0023, 0.1354], ["O", 0.7429, 0.2529, 0.4307], ["Y", 0.926, 0.6889, 0.2108], ["O", 0.5017, 0.0464, 0.7038], ["O", 0.5708, 0.5359, 0.2097], ["Y", 0.65, 0.132, 0.5589], ["O", 0.0595, 0.9727, 0.9194], ["O", 0.9663, 0.902, 0.6178], ["O", 0.0847, 0.4495, 0.4494], ["O", 0.9801, 0.6214, 0.6196], ["Y", 0.7165, 0.4288, 0.7275], ["O", 0.4301, 0.0537, 0.1381], ["O", 0.777, 0.6799, 0.0858], ["Ga", 0.4072, 0.5519, 0.1949], ["O", 0.2311, 0.6583, 0.5045], ["O", 0.3251, 0.4359, 0.2636], ["Ga", 0.753, 0.7103, 0.9276], ["O", 0.3961, 0.5544, 0.0219], ["O", 0.7013, 0.7869, 0.568], ["O", 0.2818, 0.4766, 0.7345], ["Y", 0.3325, 0.393, 0.9309], ["O", 0.9717, 0.3059, 0.2608], ["O", 0.4224, 0.7617, 0.8064], ["Y", 0.2248, 0.8803, 0.8522], ["O", 0.834, 0.0141, 0.9857]]}, "structure_after_r2scan": {"lattice_angstrom": [[11.376, 0.174, 0.092], [0.174, 11.408, 0.109], [0.092, 0.109, 11.401]], "sites_fractional": [["Y", 0.8357, 0.6492, 0.4979], ["O", 0.2476, 0.0504, 0.7785], ["Y", 0.2075, 0.7978, 0.1749], ["Y", 0.3459, 0.6522, 0.6671], ["Ga", 0.6962, 0.8569, 0.4258], ["Y", 0.3793, 0.2856, 0.3811], ["O", 0.7573, 0.3866, 0.1111], ["Y", 0.1428, 0.4128, 0.2147], ["Y", 0.1262, 0.8247, 0.5366], ["O", 0.5981, 0.1166, 0.9535], ["Y", 0.0, 0.4161, 0.9573], ["O", 0.5698, 0.7046, 0.0153], ["O", 0.3194, 0.2066, 0.0138], ["O", 0.9797, 0.5165, 0.1214], ["O", 0.6865, 0.86, 0.877], ["O", 0.9506, 0.1154, 0.7204], ["O", 0.2316, 0.2013, 0.2771], ["Ga", 0.9346, 0.265, 0.7605], ["O", 0.7117, 0.569, 0.8607], ["O", 0.3121, 0.2772, 0.5656], ["Y", 0.6144, 0.7413, 0.1991], ["Y", 0.1495, 0.1544, 0.9088], ["O", 0.945, 0.0371, 0.2241], ["Ga", 0.8785, 0.4274, 0.2037], ["Ga", 0.9976, 0.0561, 0.579], ["O", 0.3305, 0.8647, 0.5883], ["Y", 0.5684, 0.052, 0.2755], ["O", 0.7254, 0.1645, 0.2084], ["O", 0.6432, 0.9221, 0.1434], ["O", 0.5225, 0.3458, 0.9926], ["O", 0.8265, 0.4933, 0.3416], ["O", 0.8932, 0.7582, 0.8449], ["Y", 0.3285, 0.0679, 0.6065], ["O", 0.1561, 0.747, 0.7299], ["Ga", 0.2853, 0.1156, 0.1467], ["O", 0.7173, 0.513, 0.5593], ["Y", 0.3837, 0.7882, 0.4148], ["Y", 0.6186, 0.5058, 0.0237], ["Ga", 0.4855, 0.2019, 0.0643], ["O", 0.7289, 0.0123, 0.4078], ["O", 0.8297, 0.3286, 0.8681], ["O", 0.0213, 0.8233, 0.1208], ["Ga", 0.4222, 0.7123, 0.9614], ["Ga", 0.9915, 0.9779, 0.0724], ["O", 0.1445, 0.6173, 0.2416], ["Ga", 0.8318, 0.1122, 0.323], ["O", 0.173, 0.3916, 0.03], ["O", 0.4786, 0.6569, 0.5221], ["Ga", 0.3869, 0.3627, 0.6727], ["O", 0.989, 0.2142, 0.0066], ["O", 0.5233, 0.3978, 0.4323], ["O", 0.3931, 0.7116, 0.2334], ["O", 0.9116, 0.3684, 0.6376], ["Y", 0.6476, 0.3545, 0.2883], ["Y", 0.8714, 0.9473, 0.7928], ["O", 0.1504, 0.036, 0.5227], ["O", 0.4037, 0.2622, 0.8], ["O", 0.507, 0.4697, 0.6785], ["Y", 0.0965, 0.4557, 0.6584], ["Y", 0.5893, 0.8681, 0.7088], ["Y", 0.8045, 0.2052, 0.0305], ["O", 0.2108, 0.8799, 0.3503], ["O", 0.0461, 0.5385, 0.8279], ["O", 0.4804, 0.1158, 0.4509], ["Y", 0.1087, 0.0589, 0.3251], ["Ga", 0.6761, 0.9678, 0.9982], ["O", 0.0883, 0.3049, 0.7962], ["O", 0.2946, 0.8028, 0.0035], ["O", 0.5042, 0.2474, 0.2253], ["O", 0.7684, 0.7466, 0.329], ["O", 0.6435, 0.2499, 0.7101], ["Y", 0.9129, 0.3417, 0.4468], ["O", 0.7262, 0.9974, 0.6781], ["Ga", 0.0088, 0.6808, 0.7645], ["Ga", 0.1212, 0.602, 0.4029], ["O", 0.953, 0.1349, 0.4415], ["Ga", 0.5595, 0.5174, 0.5269], ["O", 0.0009, 0.7178, 0.4027], ["Ga", 0.5387, 0.1676, 0.8029], ["O", 0.5483, 0.8647, 0.3572], ["O", 0.1669, 0.0124, 0.1328], ["O", 0.7468, 0.2479, 0.4243], ["Y", 0.9288, 0.6914, 0.2104], ["O", 0.5008, 0.0456, 0.7027], ["O", 0.5699, 0.5338, 0.2105], ["Y", 0.6493, 0.1306, 0.5587], ["O", 0.0619, 0.9757, 0.9194], ["O", 0.9715, 0.903, 0.6237], ["O", 0.0839, 0.4505, 0.4486], ["O", 0.9817, 0.6211, 0.6189], ["Y", 0.7129, 0.4268, 0.7305], ["O", 0.4332, 0.0519, 0.1414], ["O", 0.7783, 0.6782, 0.0862], ["Ga", 0.406, 0.5551, 0.1961], ["O", 0.2335, 0.6559, 0.5017], ["O", 0.3241, 0.4392, 0.2645], ["Ga", 0.7552, 0.7094, 0.9281], ["O", 0.3957, 0.5564, 0.0233], ["O", 0.7021, 0.7829, 0.5685], ["O", 0.2791, 0.4766, 0.7368], ["Y", 0.3342, 0.3973, 0.9327], ["O", 0.9764, 0.3091, 0.2622], ["O", 0.4262, 0.7565, 0.8026], ["Y", 0.2216, 0.8787, 0.844], ["O", 0.8334, 0.0148, 0.9855]]}, "run_times": ["r²SCAN and HSE06 on the channel's crystal in our DFT code (8 atoms): 26 s on 16 vCPUs (Intel Xeon).", "melt, quench and vibrations of the glass with PET-MAD, 6 runs (105 atoms): 2,072 to 2,583 s each on 4 vCPUs (AMD EPYC).", "r²SCAN relaxation of the glass in our DFT code, 6 runs (105 atoms): 153 to 570 s each on 16 vCPUs (AMD EPYC, Intel Xeon).", "levels of the glass in our DFT code, once with HSE06 and twice with dielectric-dependent PBE0, 6 runs (105 atoms): 259 to 563 s each on 16 vCPUs (AMD EPYC, Intel Xeon).", "melt and quench of the insulator on the channel with PET-MAD, 10 runs (224 atoms): 663 to 2,727 s each on 16 vCPUs (AMD EPYC, Intel Xeon).", "r²SCAN relaxation of the stack in our DFT code, 10 runs (224 atoms): 128 to 267 s each on 16 vCPUs (AMD EPYC, Intel Xeon)."]}